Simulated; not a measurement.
{"formula": "Y3Ru", "space_group": "Cmcm", "property": "optical response and colour of a metal", "method": {"name": "r²SCAN", "program": "dft", "known_error": "In our tests on 21 metals, its reflectance near 633 nm missed the measured one by 4 percentage points in the median, but by 19 to 28 in copper, TiN and AuAl₂, and in an earlier test by 38 in VN."}, "notes": ["The spectrum is that of independent particles, without local fields or spin–orbit coupling. The free electrons' damping isn't calculated, but taken as 0.1 eV. The transitions between bands are smeared by 0.1 eV, and their lifetimes, which would smooth peaks and dips, are left out.", "A reflectance is a flat surface's at normal incidence, and the colour is that of its mirror reflection in daylight. They and ε are means over polarisations. The film is free-standing and has that mean ε, and the sunlight is AM1.5G. The sphere is far smaller than the wavelength, and a value for a range is a mean over photon energy. The dip is the lowest clear local minimum from 390 to 750 nm, and its place is only rough.", "The lowest plasmon is taken as the first energy at which ε₁ rises through zero with an ε₂ under 2, or under 5 if that zero is sharp. The strongest peak of energy loss can lie far higher. Over 8 eV ε₁ often grazes zero, so the plasmon can be many eV wide, and another zero could have counted. Its energy hasn't been tested against measurement."], "caution": "The crystal's structure or ground state is in some doubt; see the notes after the results.", "values": {"unscreened_plasma_energy_of_free_electrons_eV": 2.59, "least_unscreened_plasma_energy_over_polarisations_eV": 2.03, "polarisation_of_plasmon_and_onset": "along a", "lowest_plasmon_eV": 11.88, "interband_onset_eV": null, "reflectance_percent": {"450 nm": 53, "550 nm": 51, "633 nm": 53, "650 nm": 53}, "permittivity_at_633_nm": {"ε1": 0.39, "ε2": 20}, "dip_in_reflectance": {"wavelength_nm": 560, "reflectance_percent": 51}, "interband_ε2": {"0.5 eV": 57, "0.75 eV": 41, "1 eV": 40, "1.25 eV": 26, "1.5 eV": 22, "2 eV": 19, "3 eV": 15, "5 eV": 4.9}, "colour_CIELAB": {"L*": 77, "a*": 1, "b*": -1, "C*": 1}, "sunlight_absorbed_by_an_opaque_piece_percent": 43, "daylight_through_a_10_nm_film_percent": 24, "width_of_hyperbolic_range_eV": 0.0, "absorption_of_a_small_sphere_in_water_um2_per_um3": {"400 to 700 nm": 15, "700 to 1350 nm": 5.6}, "mean_interband_ε2_from_800_to_2500_nm": 36}, "structure": {"cell": {"a": 3.927, "b": 11.978, "c": 9.16}, "sites": [["Y", "4c", 0, 0.0791, 0.25], ["Y", "8f", 0, 0.357, 0.0686], ["Ru", "4c", 0, 0.7424, 0.25]], "relaxed_in": "r²SCAN", "starting_structure": "a calculated one from the Alexandria database"}, "ground_state": {"method": "r²SCAN", "program": "dft", "energy_above_hull_meV_per_atom": 26, "magnetic_order": "none"}, "notes_on_the_results": {"notes": ["The free electrons' plasma energy is 2.59 eV (3.1 along a, 2.0 along b and 2.6 along c). The plasmon is given for light polarised along a, where the crystal conducts best. That polarisation's ε₁ first rises through zero at 0.82 eV, but with an ε₂ of 42 that is too damped to count as a plasmon. The lowest zero that is sharp, or has little loss, is the plasmon at 11.88 eV.", "For light polarised along a, the ε₂ of the transitions between bands is already over 1 at 0.3 eV, the lowest energy that is looked at, so no onset is given. A clear window, in which it stays under 1 just above the plasmon, is looked for only where the plasmon lies under 5 eV.", "At 633 nm, by axis, ε is 0.87 + 19i along a, 1.6 + 18i along b and −1.3 + 23i along c. Depending on the polarisation, it reflects 52% along a, 51% along b and 57% along c, a contrast of 6 points.", "The absorption of a small sphere of it in water has no strong, clear peak between 0.5 and 5 eV, but rises to 105 μm² per μm³ by 5 eV. The sphere's plasmon needs ε₁ near −3.5 and a small ε₂.", "From 1.15 eV to 1.77 eV, ε₁ is negative for one polarisation and positive for another, and that is the widest of several such stretches. But to count as hyperbolic it has to be larger in size than ε₂ in both, and no such range is 0.05 eV wide. Within that stretch it comes nearest at 1.52 eV, where ε is −0.35 + 22i along a, −3.5 + 23i along b and 5.3 + 22i along c.", "The remaining notes are on the crystal's structure and ground state.", "The crystal lies 26 meV per atom above another structure of this formula, one from the Materials Project in space group Pnma."]}, "run_times": {"this_property": ["r²SCAN single point with independent-particle optics (8 atoms, 288 k-points, 144-point k-mesh for the optics, 150 bands, k·p interpolation between the k-points): 2.5 min on 4 vCPUs (Intel Xeon)."]}}